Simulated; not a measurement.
{"formula": "YB6", "space_group": "Pm-3m", "property": "the bulk modulus, at the volume where the RPA's energy is least", "method": {"name": "the RPA on the bulk modulus, starting from the crystal as relaxed in r²SCAN", "program": "VASP 6.6.1; our DFT code", "by_quantity": ["bulk modulus: RPA"], "in_general": "Exact exchange plus correlation in the random-phase approximation (RPA), on r²SCAN's orbitals, at five volumes, without vibrations. The ground state's own method gives the curve's shape. Against measurements listed by Goldzak et al. (2022) and Levämäki et al. (2014), it missed on average by 2% for seven simple insulators, 4% for ten nonmagnetic transition metals and 7% for five soft metals. r²SCAN missed by 3, 8 and 6%. VASP gives the exchange and correlation energies, or our DFT code for a soft metal, and in a check the other repeats them. Our own scripts choose the cells, combine and extrapolate the runs, and fit the curve.", "caveats": ["The error is judged from the energies' scatter and their changes with the settings, and from the error of the volume, on which a modulus depends steeply. It leaves out the RPA's own error."]}, "notes": ["The error is judged from the energies' scatter and their changes with the settings, and from the error of the volume, on which a modulus depends steeply. It leaves out the RPA's own error. The calculations went as far as 64 k-points."], "values": {"bulk_modulus_by_the_RPA_in_GPa": 180}, "structure": {"cell": {"a": 4.089}, "sites": [["Y", "1a", 0, 0, 0], ["B", "6f", 0.1989, 0.5, 0.5]], "relaxed_in": "r²SCAN", "starting_structure": "a calculated one from the Materials Project"}, "notes_on_the_results": {"notes": ["VASP calculated the energy by the RPA, with exact exchange, on r²SCAN's orbitals, at 8.00, 8.84, 9.77, 10.80 and 11.93 Å³ per atom. At each volume, r²SCAN relaxed the atoms.", "Bulk modulus by the RPA: 180 ± 17 GPa, at zero pressure and without vibrations. That is at 9.75 Å³ per atom, where its energy is least.", "From the same cells r²SCAN gives 179 GPa, at its own 9.77 Å³ per atom. The two methods' own moduli differ by no more than the error, so this doesn't settle which is the larger.", "At those volumes the RPA's energy lies 237, 54, 0, 54 and 200 meV per atom above the lowest of them, and r²SCAN's figures are 242, 57, 0, 52 and 196.", "r²SCAN's curve is scaled and tilted to fit the RPA's energies, which scatter about it by 0.4 meV per atom. The symmetry is kept, so nothing here tests whether the crystal is stable."], "on_the_method": {"uncertainty_of_the_calculation": {"bulk modulus": "17 GPa"}}}, "run_times": {"this_calculation": ["Our DFT code, r²SCAN relaxation in a fixed cell, 5 runs (7 atoms, 1,372 k-points): from 5 s (2 steps) to 11 s (4 steps) on 4 vCPUs (AMD EPYC), summing to 36 s."]}}